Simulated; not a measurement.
{"formula": "Mg5RhAu2", "space_group": "Pbam", "property": "optical response and colour of a metal", "method": {"name": "r²SCAN", "program": "dft", "known_error": "In our tests on 21 metals, its reflectance near 633 nm missed the measured one by 4 percentage points in the median, but by 19 to 28 in copper, TiN and AuAl₂, and in an earlier test by 38 in VN."}, "notes": ["The spectrum is that of independent particles, without local fields or spin–orbit coupling. The free electrons' damping isn't calculated, but taken as 0.1 eV. The transitions between bands are smeared by 0.1 eV, and their lifetimes, which would smooth peaks and dips, are left out.", "A reflectance is a flat surface's at normal incidence, and the colour is that of its mirror reflection in daylight. They and ε are means over polarisations. The film is free-standing and has that mean ε, and the sunlight is AM1.5G. The sphere is far smaller than the wavelength, and a value for a range is a mean over photon energy.", "r²SCAN puts the filled d bands of Au too high, so any transitions from them begin too low, in a true metal by some tenths of an eV.", "The lowest plasmon is taken as the first energy at which ε₁ rises through zero with an ε₂ under 2, or under 5 if that zero is sharp. The strongest peak of energy loss can lie far higher. Over 8 eV ε₁ often grazes zero, so the plasmon can be many eV wide, and another zero could have counted. Its energy hasn't been tested against measurement."], "values": {"unscreened_plasma_energy_of_free_electrons_eV": 4.81, "least_unscreened_plasma_energy_over_polarisations_eV": 4.25, "polarisation_of_plasmon_and_onset": "along c", "lowest_plasmon_eV": 10.42, "interband_onset_eV": null, "reflectance_percent": {"450 nm": 64, "550 nm": 68, "633 nm": 70, "650 nm": 71}, "permittivity_at_633_nm": {"ε1": -14, "ε2": 16}, "interband_ε2": {"0.5 eV": 106, "0.75 eV": 78, "1 eV": 57, "1.25 eV": 37, "1.5 eV": 26, "2 eV": 16, "3 eV": 9.6, "5 eV": 3.4}, "plasmonic_quality_−ε1/ε2_at_633_nm": 0.83, "colour_CIELAB": {"L*": 86, "a*": 0, "b*": 3, "C*": 3}, "sunlight_absorbed_by_an_opaque_piece_percent": 27, "daylight_through_a_10_nm_film_percent": 26, "width_of_hyperbolic_range_eV": 0.0, "absorption_of_a_small_sphere_in_water_um2_per_um3": {"400 to 700 nm": 17, "700 to 1350 nm": 3.1}, "mean_interband_ε2_from_800_to_2500_nm": 57}, "structure": {"cell": {"a": 5.659, "b": 11.142, "c": 4.417}, "sites": [["Mg", "2a", 0, 0, 0], ["Mg", "4g", 0.0976, 0.2661, 0], ["Mg", "4h", 0.174, 0.6063, 0.5], ["Rh", "2c", 0, 0.5, 0], ["Au", "4h", 0.1728, 0.8652, 0.5]], "relaxed_in": "r²SCAN", "starting_structure": "a calculated one from the Alexandria database"}, "ground_state": {"method": "r²SCAN", "program": "dft", "energy_above_hull_meV_per_atom": 26, "magnetic_order": "none"}, "notes_on_the_results": {"notes": ["The free electrons' plasma energy is 4.81 eV (4.2 along a, 4.9 along b and 5.3 along c). The plasmon is given for light polarised along c, where the crystal conducts best. With the transitions between bands, the lowest plasmon lies at 10.42 eV, where that polarisation's ε₁ rises through zero and ε₂, with the free electrons' part, is 1.5.", "For light polarised along c, the ε₂ of the transitions between bands is already over 1 at 0.3 eV, the lowest energy that is looked at, so no onset is given. A clear window, in which it stays under 1 just above the plasmon, is looked for only where the plasmon lies under 5 eV.", "At 633 nm, depending on the polarisation, it reflects 71% along a, 72% along b and 67% along c, a contrast of 4 points by the unrounded values.", "The absorption of a small sphere of it in water has no strong, clear peak between 0.5 and 5 eV, but rises to 132 μm² per μm³ by 5 eV. The sphere's plasmon needs ε₁ near −3.5 and a small ε₂."]}, "run_times": {"this_property": ["r²SCAN single point with independent-particle optics (16 atoms, 216 k-points, 199 bands, k·p interpolation between the k-points): 3.1 min on 4 vCPUs (AMD EPYC)."]}}